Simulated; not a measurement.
{"material": "amorphous Ge₃₅Sn₁₅Te₃₅Se₁₅", "nominal_atomic_percent": {"Ge": 35.0, "Se": 15.0, "Sn": 15.0, "Te": 35.0}, "how_its_cells_were_made": "A learned potential (a NEP) cooled 6 melts of about 100 atoms (starting temperature 1200 K) at 0.7 to 2.1 K/ps, under 0.3 GPa, and another, PET-MAD, annealed them. VASP, in r²SCAN+rVV10 without spin, then relaxed each glass's atoms and volume at 0 K. The melts were cooled under a load, which was chosen to bring six trial glasses near their measured densities. So fast a quench leaves more disorder than a real glass has, and the composition may really crystallise or unmix.", "cell": "Number 5 of 6. One cell's values scatter about the glass's.", "atoms_in_the_cell": {"Ge": 35, "Se": 15, "Sn": 15, "Te": 35}, "structure": {"method": "A learned potential's quench, last relaxed in r²SCAN+rVV10 by our DFT code.", "cubic_cell_side_angstrom": 14.42, "positions_angstrom": {"Ge": [[9.51, 9.04, 2.39], [10.85, 4.83, 13.87], [3.09, 5.76, 1.8], [13.4, 11.94, 4.92], [13.17, 4.51, 12.65], [3.27, 9.46, 2.44], [6.57, 4.33, 2.7], [13.56, 6.88, 9.88], [1.42, 9.86, 4.23], [13.09, 1.46, 10.76], [2.11, 4.73, 14.17], [4.11, 12.66, 6.19], [9.59, 6.57, 9.95], [7.48, 3.8, 12.01], [2.3, 11.35, 0.63], [0.25, 4.06, 4.36], [2.65, 4.63, 4.01], [10.82, 4.12, 3.54], [8.29, 14.22, 12.08], [12.04, 10.35, 6.61], [9.82, 11.85, 0.31], [4.79, 8.15, 4.61], [3.08, 6.43, 5.68], [4.89, 1.06, 3.06], [11.69, 1.74, 3.28], [6.86, 10.48, 7.8], [10.26, 8.75, 13.05], [4.0, 2.32, 8.15], [4.21, 9.28, 10.87], [3.8, 2.52, 4.75], [1.6, 6.56, 9.63], [4.5, 11.71, 11.43], [7.87, 9.19, 5.81], [11.3, 13.31, 9.13], [2.31, 6.08, 12.03]], "Se": [[6.93, 9.79, 3.64], [11.61, 0.54, 1.26], [2.68, 2.37, 14.01], [14.08, 1.81, 3.71], [4.01, 12.55, 13.66], [1.24, 11.61, 5.88], [5.49, 3.28, 6.32], [13.58, 10.01, 3.31], [0.37, 3.41, 10.81], [7.23, 1.36, 3.55], [14.3, 4.53, 0.45], [10.31, 11.72, 7.61], [9.47, 6.43, 12.5], [6.43, 3.31, 0.39], [1.67, 7.69, 1.76]], "Sn": [[2.48, 1.69, 11.34], [5.68, 6.01, 8.43], [14.28, 1.34, 0.64], [14.42, 11.8, 10.9], [6.06, 6.39, 12.91], [11.64, 2.05, 7.37], [5.77, 0.07, 9.01], [9.98, 9.89, 10.46], [7.21, 12.5, 3.48], [8.87, 1.87, 0.98], [7.97, 1.5, 6.17], [2.65, 4.81, 7.83], [12.96, 11.5, 0.9], [5.0, 1.04, 0.29], [12.29, 6.17, 6.54]], "Te": [[9.88, 2.63, 12.63], [13.68, 14.26, 8.46], [0.22, 14.33, 12.4], [9.55, 0.78, 9.12], [6.14, 1.43, 11.65], [6.99, 12.96, 6.42], [4.47, 9.85, 6.75], [3.26, 12.96, 9.51], [13.74, 7.08, 12.47], [10.7, 0.29, 5.2], [11.79, 8.46, 0.72], [8.05, 4.43, 9.26], [4.19, 12.95, 3.47], [11.39, 12.27, 11.57], [6.55, 8.27, 10.11], [10.25, 11.63, 2.97], [14.33, 3.92, 6.95], [4.38, 4.57, 11.23], [0.91, 13.27, 1.88], [0.51, 10.29, 13.41], [3.58, 8.17, 13.12], [0.81, 7.76, 5.76], [5.53, 6.68, 1.64], [2.03, 9.13, 9.44], [11.73, 5.02, 9.53], [9.09, 5.27, 1.93], [7.7, 13.61, 0.28], [12.68, 9.27, 9.15], [9.87, 4.27, 5.95], [12.85, 5.81, 3.54], [10.45, 8.56, 5.38], [2.46, 0.95, 6.4], [6.89, 6.74, 5.68], [8.08, 9.67, 14.36], [7.05, 12.15, 10.78]]}}, "density": {"method": "The volume that VASP's r²SCAN+rVV10 gave after the learned potential's quench.", "known_error": "It was about 4% under the measured density in 32 chalcogenide glasses and films.", "g_per_cm3": 5.52}, "thermal_conductivity": {"method": "Calculated by the harmonic theory of Allen and Feldman, in r²SCAN+rVV10 without spin, by our plane-wave PAW DFT code. That relaxed the cell's atoms again at its volume, to 0.003 eV/Å, and found its force constants by perturbation theory, at 300 eV and Γ. They were interpolated to 4×4×4 wavevectors. The long-ranged forces of the Born charges are left out in this cell, where the filled and empty levels at that k-point, which may be a defect's, lie within 0.5 eV, and the levels there are smeared by 0.05 eV. A mode's diffusivity sums its couplings to the others by the heat flux, and we gave that sum's delta function a Gaussian's standard deviation of 0.33 meV, which is four spacings of the lower half of the modes. The modes have Bose–Einstein statistics, and the structure is frozen at every temperature. Anharmonicity, the long free paths of sound waves, any electrons' heat and a film's interfaces are left out.", "known_error": "It usually reads low, and it failed its check on changes. For about 35 chalcogenide glasses and films at room temperature, it gave a median of about 0.75 of the measured value, and 0.6 to 1.15 for eight in ten. Most bulk selenides read about 0.7, as did Ge₂Sb₂Te₅, the best-measured film, while one laboratory's films and two Te-rich glasses mostly read high. It followed the changes among bulk Ge–Ga–Se glasses, but among like tellurides it did worse than assuming none. Other temperatures are unchecked, and many such glasses soften or crystallise below 600 K.", "at_300_k_w_per_m_k": 0.177, "along_x_y_and_z_at_300_k_w_per_m_k": [0.178, 0.177, 0.176], "by_temperature_w_per_m_k": {"100 K": 0.165, "150 K": 0.172, "200 K": 0.175, "250 K": 0.176, "300 K": 0.177, "400 K": 0.178, "500 K": 0.178, "600 K": 0.179}}, "notes_on_the_results": {"remarks": ["1 of the 6 melts showed Bragg peaks at first, and ended amorphous only when cooled again, faster."]}, "run_times": ["r²SCAN+rVV10 relaxation, perturbation theory and Allen–Feldman sums in our DFT code (100 atoms): 946 s on 16 vCPUs (AMD EPYC)."]}